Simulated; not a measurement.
{"subject": "a clean grain boundary", "material": "Ta (bcc)", "boundary": "Σ41 (910)[001] symmetric tilt boundary", "method": "Plane-wave PAW DFT in our DFT code, at 0 K, without vibrations or spin–orbit coupling. The cell is a periodic bicrystal of 76 atoms, with two equivalent boundaries about 14 Å apart. r²SCAN relaxed its atoms (to 0.01 eV/Å, from a shaken start in place of the program's test for saddles) and its third vector, with the other two held at r²SCAN's bulk lattice. The boundary's energy is the bicrystal's excess over the perfect crystal, on the same k-points in the plane. The work of separation is the energy to part one boundary into two faces in the same repeat, so it has no plastic work and no larger reconstruction. The faces are as the cut leaves them, and may keep part of the boundary. r²SCAN relaxed the faces on a coarser mesh, and their energy is on the bicrystal's. The values in PBEsol and RPBE are single points on r²SCAN's structures, scaled evenly to each method's own bulk volume. The bicrystal's mesh has 72 k-points, a Gaussian smearing of 0.15 eV is extrapolated to none, and the smooth cutoff's middle is 450 eV in r²SCAN, 450 eV in PBEsol and 450 eV in RPBE. The search for lower electronic states was on for these energies.", "search": "Potentials only proposed the structures. 9,630 trials, many with annealing, varied the grains' slide and the boundary's number of atoms, in repeats of up to 2 coincidence cells. Most ran on the learned potential NEP89, and the learned potential PET-MAD ranked the best. The first two searches, which were independent, ended on the same energy. r²SCAN relaxed 4 candidates, and this is the lowest that ended soundly, or the simplest within 0.003 J/m² plus 0.7% of it. The cut is the weakest that the potential found among 57 flat and wavy ones, with the two weakest compared in r²SCAN.", "lab_check": "This sort missed its lab check, of clean boundaries in metals. The median of three of our higher-energy boundaries stood for a polycrystal. The energies were measured hot, and ours are at 0 K. Works of separation are unchecked.", "our_tests": "These are of samples from all our crystals. Of 62 boundaries searched again, about three times as long and from other seeds, 4 fell by 3 to 5% in energy and no other by over 1%. In 30, grains 1.7 times as thick changed the energy by 1.3% on average (at most 6.5%), and the excess volume by 0.03 Å (10% of its mean). Relaxing 13 again, with no symmetry and the program's own tolerances and test for saddles, left 12 within 0.5%, while one grain of the other transformed. On six, VASP's r²SCAN was within 3% of our DFT code's in the work of separation, and in the energy within 4%, or 0.003 J/m² for a twin of 0.02.", "doubts": ["Some of these results are doubtful; see the notes after them."], "geometry": {"relation": "The upper grain is the lower one turned by 180° about the boundary's normal.", "disorientation_deg": 12.7, "lower_grain's_directions": {"x": "[001]", "y": "[1-90]"}, "r²SCAN_lattice_constants_A": [3.305, 3.305, 3.305], "in_series": ["symmetric tilt about [001], at 12.7° (the tilt angle, which is 0° on (100))"]}, "boundary_energy_J_m2": {"r²SCAN": 1.036, "PBEsol": 1.041, "RPBE": 0.956}, "work_of_separation_J_m2": {"r²SCAN": 4.49, "PBEsol": 4.66, "RPBE": 3.86}, "agreement": "The methods agree on the sign of the boundary's energy, and span 8% of r²SCAN's value. The methods agree on the sign of the work of separation, and span 18% of r²SCAN's value.", "r²SCAN_plain_faces": {"about": "r²SCAN relaxed the perfect crystal's slab, 14 Å thick or more and in its smallest repeat, at the flat cut on this plane that the potential found weakest. Where the grains' planes differ, it's the mean of their two slabs. The work to those faces is the work of that cleaving less the boundary's energy.", "work_of_cleaving_the_perfect_crystal_J_m2": 5.5, "work_of_separation_to_those_faces_J_m2": 4.47}, "r²SCAN_form": {"about": "A bond joins atoms within 3.99 Å. An atom is disturbed if its nearest shells, of twelve or more atoms, lie, as a root mean square, over a tenth of the shortest bond from their places in either grain. A hole's radius is the distance from its middle to the nearest nucleus. Counts are for one boundary.", "excess_volume_A3_per_A2": 0.14, "repeat_in_coincidence_cells": 1, "repeat's_area_A2": 49.5, "the_boundary's_plane_is": "no mirror or glide plane", "disturbed_atoms_per_nm2": 12.1, "net_bonds_missing_per_nm2": 6.1, "bonds_cut_in_separation_per_nm2": 50.6, "shortest_distances_A": {"bicrystal": {"Ta–Ta": 2.65}, "bulk": {"Ta–Ta": 2.86}}, "roomiest_hole's_radius_A": {"bicrystal": 2.42, "bulk": 1.85}}, "r²SCAN_sites": {"about": "The 12 most disturbed of the boundary's unlike sites, and then the bulk's.", "columns": ["element", "height_over_the_boundary_A", "in_each_repeat", "bonds", "shortest_bond_A", "mean_bond_A", "voronoi_volume_A3", "bader_charge_e"], "rows": [["Ta", -1.23, 1, 12, 2.65, 2.99, 18.2, -0.26], ["Ta", 1.41, 1, 12, 2.65, 3.01, 18.8, -0.15], ["Ta", 0.16, 1, 15, 2.95, 3.24, 21.5, 0.18], ["Ta", 0.14, 1, 13, 2.8, 2.97, 17.3, -0.01], ["Ta", -2.19, 1, 13, 2.71, 3.06, 18.8, -0.05], ["Ta", 2.53, 1, 13, 2.72, 3.05, 18.5, -0.06], ["Ta", 0.16, 1, 14, 2.83, 3.07, 18.2, -0.01], ["Ta", 0.15, 1, 14, 2.83, 3.04, 17.9, 0.01], ["Ta", 1.84, 1, 14, 2.83, 3.1, 18.9, 0.04], ["Ta", -1.52, 1, 14, 2.84, 3.1, 18.9, 0.05], ["Ta", -1.49, 1, 14, 2.81, 3.06, 18.1, 0.01], ["Ta", -1.47, 1, 14, 2.79, 3.03, 17.6, -0.01], ["Ta", "bulk", null, 14, 2.86, 3.05, 18.0, 0.0]]}, "r²SCAN_other_forms": [{"repeat_in_coincidence_cells": 1, "boundary_energy_J_m2": 1.057, "excess_volume_A3_per_A2": 0.13}, {"repeat_in_coincidence_cells": 1, "boundary_energy_J_m2": 1.096, "excess_volume_A3_per_A2": 0.15}], "r²SCAN_structure": {"about": "The relaxed bicrystal, in Cartesian Å. One boundary lies at z = 14.00, and the other at about 0.", "cell": [[3.305, 0.0, 0.0], [-1.652, 14.963, 0.0], [0.0, 0.0, 28.006]], "atoms": ["Ta 0.83 0.06 0.14", "Ta -0.83 11.74 0.15", "Ta -0.83 8.43 0.16", "Ta 2.48 5.06 0.16", "Ta 2.48 2.05 1.41", "Ta 0.83 13.46 1.77", "Ta 0.83 10.14 1.81", "Ta 0.83 6.86 1.84", "Ta 0.83 3.90 2.53", "Ta 0.83 0.41 3.15", "Ta -0.83 11.95 3.42", "Ta -0.83 8.66 3.53", "Ta 2.48 5.59 3.93", "Ta 2.48 2.32 4.42", "Ta 0.83 13.85 4.89", "Ta 0.83 10.49 5.14", "Ta 0.83 7.33 5.45", "Ta 0.83 4.14 5.83", "Ta 0.83 0.81 6.24", "Ta -0.83 12.33 6.64", "Ta -0.83 9.09 7.00", "Ta 2.48 5.93 7.33", "Ta 2.48 2.70 7.65", "Ta 0.83 14.22 8.03", "Ta 0.83 10.87 8.48", "Ta 0.83 7.70 8.90", "Ta 0.83 4.54 9.17", "Ta 0.83 1.20 9.37", "Ta -0.83 12.69 9.85", "Ta -0.83 9.45 10.42", "Ta 2.48 6.35 10.79", "Ta 2.48 3.07 10.88", "Ta 0.83 14.66 11.09", "Ta 0.83 11.14 11.82", "Ta 0.83 8.13 12.48", "Ta 0.83 4.86 12.51", "Ta 0.83 1.54 12.53", "Ta -0.83 13.07 12.78", "Ta 0.83 14.90 14.15", "Ta 2.48 3.22 14.16", "Ta 2.48 6.54 14.16", "Ta -0.83 9.90 14.16", "Ta -0.83 12.91 15.42", "Ta 0.83 1.50 15.77", "Ta 0.83 4.82 15.81", "Ta 0.83 8.10 15.85", "Ta 0.83 11.07 16.53", "Ta 0.83 14.56 17.15", "Ta 2.48 3.02 17.42", "Ta 2.48 6.30 17.54", "Ta -0.83 9.37 17.93", "Ta -0.83 12.64 18.43", "Ta 0.83 1.12 18.89", "Ta 0.83 4.48 19.15", "Ta 0.83 7.63 19.45", "Ta 0.83 10.82 19.84", "Ta 0.83 14.15 20.25", "Ta 2.48 2.63 20.65", "Ta 2.48 5.87 21.00", "Ta -0.83 9.03 21.33", "Ta -0.83 12.27 21.65", "Ta 0.83 0.75 22.03", "Ta 0.83 4.09 22.48", "Ta 0.83 7.26 22.90", "Ta 0.83 10.42 23.17", "Ta 0.83 13.77 23.38", "Ta 2.48 2.27 23.85", "Ta 2.48 5.52 24.43", "Ta -0.83 8.61 24.79", "Ta -0.83 11.89 24.89", "Ta 0.83 0.30 25.09", "Ta 0.83 3.82 25.82", "Ta 0.83 6.84 26.48", "Ta 0.83 10.11 26.51", "Ta 0.83 13.42 26.53", "Ta 2.48 1.89 26.78"]}, "notes_on_the_results": {"doubts": ["Few or none of the search's random starts led straight to this form, so a lower one may well exist."]}, "run_times": ["search for the boundary's low forms, on the learned potential NEP89 (in LAMMPS) and the learned potential PET-MAD, 4 runs: 736 to 1,001 s each on 16 vCPUs (AMD EPYC, Intel Xeon).", "r²SCAN relaxation of the bulk, in our DFT code (1 atoms): 16 s on 16 vCPUs (AMD EPYC).", "r²SCAN relaxation of one form of the boundary, with single points of it and of the perfect crystal, in our DFT code, 3 runs (68 to 76 atoms): 277 to 730 s each on 16 vCPUs (AMD EPYC 9R45, Intel Xeon 6975P-C).", "r²SCAN relaxation of one form of the boundary, with single points of it and of the perfect crystal, in our DFT code (134 atoms): 837 s on 32 vCPUs (AMD EPYC 9755).", "r²SCAN single points of the bicrystal and the perfect crystal, in our DFT code, 3 runs (68 to 76 atoms): 2,283 to 3,119 s each on 16 vCPUs (Intel Xeon).", "search for the weakest cut, on the learned potential PET-MAD (76 atoms): 78 s on 16 vCPUs (Intel Xeon).", "r²SCAN relaxation and single point of the cleaved cell, in our DFT code, 3 runs (39 to 76 atoms): 1,899 to 3,322 s each on 16 vCPUs (AMD EPYC, Intel Xeon).", "PBEsol relaxation of the bulk, in our DFT code (1 atoms): 15 s on 16 vCPUs (AMD EPYC).", "PBEsol single points of the bicrystal and the perfect crystal, in our DFT code (76 atoms): 1,689 s on 16 vCPUs (Intel Xeon).", "PBEsol single point of the cleaved cell, in our DFT code (76 atoms): 908 s on 16 vCPUs (Intel Xeon).", "RPBE relaxation of the bulk, in our DFT code (1 atoms): 19 s on 16 vCPUs (AMD EPYC).", "RPBE single points of the bicrystal and the perfect crystal, in our DFT code (76 atoms): 920 s on 16 vCPUs (Intel Xeon).", "RPBE single point of the cleaved cell, in our DFT code (76 atoms): 988 s on 16 vCPUs (Intel Xeon).", "search for the perfect crystal's weakest flat cut, on the learned potential PET-MAD (39 atoms): 24 s on 8 vCPUs (Intel Xeon)."]}